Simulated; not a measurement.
{"formula": "NiO2", "space_group": "P-3m1", "property": "core-level shift in X-ray photoemission", "of": {"line": "O 1s", "reference": "IrO₂, in space group 136"}, "method": {"name": "r²SCAN without a U or spin–orbit coupling, with a core electron taken out of one atom in a supercell of 54 atoms, and the valence electrons relaxed (ΔSCF). Our own script subtracts the reference crystal's result", "program": "VASP 6.6.1, with our DFT code and pydefect 0.10.1 for a charged supercell's images", "known_error": "In our tests on 16 lines of oxides with a gap, 11 shifts were 0.4 to 1.5 eV above the measured ones, by 1.1 on average, and the others, which were Ti's and those of the narrow-gap Bi₂O₂Se, were up to 0.8 below them."}, "notes": ["The hole leaves the supercell charged. The screening part includes a correction of +0.22 eV for its periodic images, with the electrons' permittivity of 4.4 to 13.5 that our DFT code gives in r²SCAN.", "Counted from the valence band's top, as the known error's measurements of such crystals are too, a shift tells as much of that top as of the atom's charge. Counted from the Fermi level, as most spectra are, the line would lie higher by up to that top's real distance from the conduction band. The top is r²SCAN's, whose error differs between kinds of state, so a small shift between two crystals with unlike tops may be the functional's.", "A positive shift is a higher binding energy than the reference's. The initial-state part is from the level's depth in the ground state, and the screening part is positive where the hole is screened less well than in the reference. Satellites, vibrations and surfaces are left out.", "The level's depth is from the crystal's own cell, and the screening part from two runs of the supercell with the same settings, with the hole and without. There the hole's atom is a species of its own, and the others may have softer PAW files.", "The reference was calculated at its measured structure.", "The remaining notes are on the crystal's structure and ground state.", "In a compound of low-spin Fe, Co or Ni without moments, the gap in r²SCAN+U+rVV10 can be too wide as well as too narrow."], "values": {"binding_energy_from_the_valence_band_top_eV": 528.3, "binding_energy_shift_eV": -1.7, "initial_state_part_eV": -1.7, "screening_part_eV": 0.0, "counted_from": "the valence band's top", "reference_counted_from": "the Fermi level"}, "structure": {"cell": {"a": 2.77, "c": 4.35}, "sites": [["Ni", "1a", 0, 0, 0], ["O", "2d", "1/3", "2/3", 0.2171]], "relaxed_in": "r²SCAN+U+rVV10 (U = 2.4 eV on Ni)", "starting_structure": "a calculated one from the Materials Project"}, "ground_state": {"method": "r²SCAN+U+rVV10", "program": "our DFT code", "energy_above_hull_meV_per_atom": 156, "magnetic_order": "none"}, "run_times": {"this_property": ["Our DFT code, r²SCAN DFPT permittivity and Born charges with their ground state (3 atoms, 756 k-points, 756-point k-mesh for the density and further k-points of its own for the field's response): 16 s on 4 vCPUs (AMD EPYC).", "pydefect, image-charge correction: 1 s on 4 vCPUs (AMD EPYC).", "Its runs, timed or not, include those on its reference."]}}